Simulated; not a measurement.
{"formula": "Ca2HfZrAs4", "space_group": "P2/m", "property": "Bader charges", "method": {"name": "r²SCAN, with Bader's analysis of the density", "program": "our DFT code", "known_error": "In our tests on over 100 crystals, our DFT code's and VASP's mean charges of an element differed by 0.01 e in the median, and by about 0.3 e at most, in perchlorates, where our DFT code's match a calculation with all the electrons."}, "notes": ["A Bader charge is not an oxidation state: in a salt it's usually smaller, and in an alloy it also counts how the atoms share the space.", "Our own script averages the atoms' charges, and gives any maximum of the density on a bond between two like atoms of a non-metal or metalloid to those atoms.", "Electrons between the atoms, as in an electride, count as an atom's unless the density has a maximum there.", "The values leave out spin–orbit coupling."], "structure": {"cell": {"a": 6.848, "b": 3.953, "c": 7.15, "beta": 108.61}, "sites": [["Ca", "1a", 0, 0, 0], ["Ca", "1e", 0.5, 0.5, 0], ["Hf", "1f", 0, 0.5, 0.5], ["Zr", "1g", 0.5, 0, 0.5], ["As", "2m", 0.2395, 0, 0.7245], ["As", "2n", 0.2562, 0.5, 0.2744]], "relaxed_in": "r²SCAN", "starting_structure": "a calculated one from the Alexandria database"}, "values": {"mean_charges_e": {"Ca": 1.41, "Hf": 1.89, "Zr": 1.84, "As": -1.64}, "mean_basin_volumes_Å3": {"Ca": 13.6, "Hf": 14.3, "Zr": 14.4, "As": 31.8}}, "ground_state": {"method": "r²SCAN", "program": "our DFT code", "energy_above_hull_meV_per_atom": 1, "magnetic_order": "none"}, "run_times": {"this_property": ["Our DFT code, r²SCAN single point with Bader charges (8 atoms, 480 k-points): 14 s on 16 vCPUs (AMD EPYC)."]}}